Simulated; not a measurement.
{"formula": "ScTi2Zn3", "space_group": "P4/mmm", "property": "magnetic ground state among collinear orders", "method": {"name": "r²SCAN", "program": "dft", "known_error": "On metals with no moment on V to Ni or in an f shell in our tests, it told rightly whether a magnet has a net moment or is an antiferromagnet in 4 of 7, gave moments to 7 of 18 that have no magnetic order, and made weak magnets' moments several times too large. Its competing phases and elements may have used any of our builds. Put on one zero, their energies agreed within 0.13 meV per atom in nine of ten, but about one magnetic run in fifty ended in another state."}, "notes": ["The moments are spins alone, and a site's is that within a sphere whose radius is about 0.4 of its atom's shortest bond.", "r²SCAN can give a metal moments that are too large, or that the real one lacks, and can choose the wrong order."], "caution": "Some of these results are doubtful; see the notes after them.", "structure": {"cell": {"a": 3.223, "c": 9.448}, "sites": [["Sc", "1a", 0, 0, 0], ["Ti", "2g", 0, 0, 0.3422], ["Zn", "1d", 0.5, 0.5, 0.5], ["Zn", "2h", 0.5, 0.5, 0.1827]], "relaxed_in": "r²SCAN", "starting_structure": "a calculated one from the Alexandria database"}, "values": {"magnetic_order": "antiferromagnetic", "kind_of_order_is_decided_in_this_method": true, "net_moment_μB_per_formula_unit": 0.0, "site_moments_μB": {"Sc": [0.12, -0.12], "Ti": [0.69, -0.69]}, "list_of_orders": [{"order": "the ground state's order (spins opposed in none of the Ti–Ti pairs at 2.94 Å, half at 3.23 Å and none at 6.45 Å)", "energy_meV_per_magnetic_atom": -24}, {"order": "spins opposed in none of the Ti–Ti pairs at 2.94 Å, half at 3.23 Å and all at 6.45 Å", "energy_meV_per_magnetic_atom": -15.5}, {"order": "spins opposed in none of the Ti–Ti pairs at 2.94 Å, all at 3.23 Å and none at 6.45 Å (0.5 μB on Ti)", "energy_meV_per_magnetic_atom": -1.0}, {"order": "parallel spins (0.5 μB on Ti)", "energy_meV_per_magnetic_atom": 0}, {"order": "spins opposed in all of the Ti–Ti pairs at 2.94 Å, half at 3.23 Å and none at 6.45 Å (0.5 μB on Ti)", "energy_meV_per_magnetic_atom": 7.2}]}, "ground_state": {"method": "r²SCAN", "program": "dft", "energy_above_hull_meV_per_atom": 30}, "notes_on_the_results": {"notes": ["By their coarse meshes of k-points, the list's energies can be several meV off.", "Spins are parallel out to 2.98 Å, and opposed in half of the Ti–Ti pairs at 3.22 Å and in half at 4.39 Å. The spins form alternating (100) layers, 3.2 Å apart.", "This is the lowest state found from 13 collinear starts. The list's distances and energies, per Ti, are from rougher runs with fewer k-points, on the structure relaxed from parallel spins. With the two compared states relaxed and with the full k-points, this state lies 27 meV per Ti below parallel spins. The list leaves out further states, from +3.3 up.", "In its magnetic order, a distortion strains the crystal by up to 0.8%, which is averaged out in the structure that is given."]}}